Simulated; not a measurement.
{"fragment": "Al(CH3)I2", "formula": "AlCH3I2", "face": "Mo(111)", "about": "Part of a network of reactions for the thermal atomic layer deposition of Mo on itself. The slab was cut from the crystal at rev-vdW-DF2's lattice (a = 3.149 Å), and is 9.7 Å thick, with its lowest 50% of atoms held. In rev-vdW-DF2 its surface energy is 8% above that of the lowest face that was tried, (110). In rev-vdW-DF2's tests of this slab with Cl, CO and an adatom, a finer k-mesh than the energies' moved an energy of adsorption by up to 0.03 eV (1.5%), a wider cell (where the site was the same) by 0.010 eV (0.6%), and more held layers by 0.06 eV (3.7%), where the percentages are of those energies' mean size.", "method": "Plane-wave PAW DFT. rev-vdW-DF2 made the structures and vibrations, from starts that learned potentials proposed, and r²SCAN+rVV10, optB88-vdW and RPBE are single points on those structures. optB88-vdW is close kin to rev-vdW-DF2, so their agreement shows little, and RPBE has no dispersion, so it binds large fragments too weakly. A star marks what is adsorbed. Each fragment is alone in its cell on a clean face, where a film that grows is crowded and rough. Energies are electronic, with no zero-point energy unless they say so. The slab is Mo84, with its lowest 42 atoms held, in a cell of 1.20 nm² by 27.5 Å, with a dipole correction. Its k-mesh is 2×2 shifted for structures and 3×3 shifted for energies, which are extrapolated from a Gaussian smearing of 0.2 eV. Each energy had a search for lower electronic states. rev-vdW-DF2's also tested for a magnet, and the other methods have spin only where it found one. Free molecules and solids were relaxed in rev-vdW-DF2 too, in cells and meshes of their own, and each method has one cutoff for them and the slab. Atoms count as bonded within 1.22 times the sum of their covalent radii plus 0.1 Å, and hollows of different stacking aren't told apart. Wavenumbers are with the slab held still, so by the reduced mass the stretch of a bond to one of its atoms is too low, by up to about half where that atom is much the lighter.", "search": "The learned potential PET-MAD relaxed 112 starts, which were made by docking it at random sites. It then tried 64 changes to the lowest. Another learned potential relaxed 144 more starts. DFT relaxed 2 of the proposed structures.", "known_errors": ["Against 9 binding energies of H, O and small molecules on Ru, Rh and Ir, derived from measurements, the mean absolute error was 0.33 eV (29% of the mean size) in rev-vdW-DF2, 0.49 (43%) in r²SCAN+rVV10, 0.33 (29%) in optB88-vdW and 0.29 (25%) in RPBE. In rev-vdW-DF2, all of them were too strong. RPBE's error is mostly that of NH₃ and two alkanes, which it binds too weakly or not at all. In rev-vdW-DF2, 7 differences between them of over 0.2 eV (0.61 on average) were 25% off, and 100% had the right sign. So rev-vdW-DF2 missed our pass mark (0.2 eV and 25%, with differences under 50% off and 85% right in sign). Trends between faces are barely tested. No measured case had a halogen, a precursor or a large ligand, or was on Mo or a compound.", "In all 26 whole reactions that were checked against tabulated enthalpies (of metal halides, carbonyls and RuO₄), all four methods put the way from the gaseous precursor to the film too far uphill, by a mean 1.6 to 1.9 eV a molecule (47% to 57% of the mean size). Their spread doesn't show this error, and how it's shared among the steps is unknown.", "A random 75 early fragments were searched again, about three times as hard and from another seed. In rev-vdW-DF2 that found a state over 0.1 eV lower (3% of a mean formation energy) in 6 of them, by at most 0.8 eV. The larger ones among them had had about 50 to 65 starts on PET-MAD, where later ones have 112."], "first_starts_that_became_something_else_on_PET-MAD": {"Al(CH3)* + 2 I*": 82, "Al(CH3)I* + I*": 19, "Al* + CH3* + 2 I*": 2}, "adsorption_energy_eV": {"reaction": "Al(CH3)I2(g) → Al(CH3)I2*", "rev-vdW-DF2": -4.04, "r²SCAN+rVV10": -4.52, "optB88-vdW": -3.93, "RPBE": -2.79, "range": "1.73 eV, 45% of their mean size (0.59 eV without RPBE)", "signs": "agree"}, "formation_energy_eV": {"reaction": "Al(solid) + CH4(g) + 2 HI(g) → Al(CH3)I2* + 1.5 H2(g)", "rev-vdW-DF2": -5.33, "r²SCAN+rVV10": -5.85, "optB88-vdW": -5.44, "RPBE": -4.03, "range": "1.82 eV, 35% of their mean size (0.52 eV without RPBE)", "signs": "agree"}, "desorption": {"about": "Whole, by detailed balance with an ideal gas, assuming that every collision sticks with no barrier, on 15 sites a nm². It may react sooner. The adsorbate's atoms vibrate harmonically on a rigid slab, with imaginary modes and those under 50 cm⁻¹ raised to that, which understates the entropy of what is loosely bound.", "°C": [200, 300, 400], "rev-vdW-DF2_zero_point_change_on_adsorbing_eV": -0.01, "free_energy_of_adsorption_at_10_Pa_eV": {"rev-vdW-DF2": [-2.61, -2.32, -2.03], "r²SCAN+rVV10": [-3.09, -2.8, -2.52], "optB88-vdW": [-2.5, -2.21, -1.93], "RPBE": [-1.37, -1.08, -0.79]}, "log10_rate_constant_per_s": {"rev-vdW-DF2": [-24.1, -16.8, -11.6], "r²SCAN+rVV10": [-29.3, -21.0, -15.3], "optB88-vdW": [-23.0, -15.8, -10.8], "RPBE": [-10.9, -5.8, -2.3], "range": [18.4, 15.2, 13.0], "range_without_RPBE": [6.3, 5.2, 4.5]}}, "in_rev-vdW-DF2": {"bonded": "Al to 7 Mo; C to 1 Mo; I to 1 Mo (×2)", "bonds_to_the_slab_Å": {"Al1–Mo(s)": [2.66, 2.69, 2.84, 2.86, 3.09, 3.11, 3.16], "C2–Mo(s)": [2.27], "I6–Mo(s)": [2.73], "I7–Mo(s)": [2.75]}, "own_bonds_Å": {"Al1–C2": 2.19, "C2–H3": 1.11, "C2–H4": 1.11, "C2–H5": 1.1, "Al1–I6": 2.98, "Al1–I7": 2.9}, "bader_charge_e": -0.39, "bader_charges_e": {"Al1": 1.28, "C2": -0.72, "H3": 0.02, "H4": 0.03, "H5": 0.05, "I6": -0.51, "I7": -0.53}, "work_function_eV": {"clean": 4.27, "with_it": 4.36}, "d_band_centre_of_the_bonded_atoms_when_clean_eV": -0.17, "largest_move_of_a_slab_atom_Å": 0.14, "wavenumbers_cm-1": "22 24 30 56 113 120 154 190 194 197 253 274 406 517 597 1153 1349 1364 2824 2917 2978", "poses_and_their_eV_above_it_on_the_structures_mesh": [["Al to 7 Mo; C to 1 Mo; I to 1 Mo (×2)", 0.0], ["Al to 4 Mo; C to 1 Mo; I to 1 Mo (×2)", 0.62]], "structure_Å": "Al1 0.00 0.00 1.10; C2 1.80 -0.39 2.28; H3 2.31 -1.38 2.31; H4 2.53 0.43 2.47; H5 1.12 -0.40 3.15; I6 -1.60 -1.81 2.84; I7 -0.74 2.20 2.83; Mo(s) -0.07 0.02 -1.56; Mo(s) -2.56 0.51 -0.68; Mo(s) 0.75 -2.39 -0.70; Mo(s) 1.60 1.96 -0.71; Mo(s) -0.94 2.51 0.10; Mo(s) 2.46 -0.46 0.11; Mo(s) -1.80 -1.97 0.12"}, "run_times": ["a search for a fragment's poses with the learned potential PET-MAD (91 atoms): 747 s on 16 vCPUs (AMD EPYC).", "relaxations with a learned potential, and not DFT (91 atoms): 20 s on one shared H100.", "rev-vdW-DF2 relaxation of a slab, 3 runs (84 to 91 atoms): 71 to 266 s each on 16 vCPUs (AMD EPYC, Intel Xeon).", "rev-vdW-DF2 single point on a slab, with a search for lower electronic states, 3 runs (84 to 91 atoms): 73 to 1,252 s each on 16 vCPUs (AMD EPYC, Intel Xeon).", "r²SCAN+rVV10 single point on a slab, with a search for lower electronic states, 2 runs (84 to 91 atoms): 220 to 296 s each on 16 vCPUs (AMD EPYC).", "optB88-vdW single point on a slab, with a search for lower electronic states, 2 runs (84 to 91 atoms): 70 to 119 s each on 16 vCPUs (AMD EPYC).", "RPBE single point on a slab, with a search for lower electronic states, 2 runs (84 to 91 atoms): 80 to 141 s each on 16 vCPUs (AMD EPYC, Intel Xeon).", "rev-vdW-DF2 force constants of an adsorbate by finite differences in the DFT code, 2 runs (91 atoms): 462 to 1,321 s each on 16 vCPUs (AMD EPYC, Intel Xeon)."]}